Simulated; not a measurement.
{"formula": "Pr3Ni4Ge4", "space_group": "Immm", "property": "phonon-limited electrical resistivity", "method": {"name": "Harmonic phonons and their coupling to the electrons by linear response in r²SCAN, without spin–orbit coupling, and then the Boltzmann equation, whose result our own script scales to the converged plasma energy", "program": "our DFT code", "known_error": "In our tests it gave 0.35 to 1.6 times the measured resistivities of 37 compounds, and typically 0.85 times, but no crystal in those tests has 4f moments."}, "notes": ["The mesh of phonons stands for a supercell 12 Å wide. The electrons' smearing of 0.4 eV, with which the phonons were calculated, can hide a weak charge-density wave. For the sums over the Fermi surface, the phonons and their coupling were interpolated onto a much denser mesh.", "The resistivity that is given without an axis is the inverse of the conductivity's mean over directions, the mean free path is a mean too, and the plasma energy a root mean square.", "The 4f moments of Pr, which would scatter the carriers too, are left out.", "In our tests on 20 superconductors, λ in r²SCAN was typically 1.5 times the value inferred from experiment.", "The remaining notes are on the crystal's structure and ground state.", "Pr is calculated as trivalent, with its 4f electrons held in the core, so their moment and levels are left out. Its PAW file is pslibrary's, regenerated with an added f projector that was set by agreement with VASP."], "caution": "Some of these results are doubtful; see the notes after them.", "structure": {"cell": {"a": 4.162, "b": 4.184, "c": 23.764}, "sites": [["Pr", "2a", 0, 0, 0], ["Pr", "4j", 0.5, 0, 0.1506], ["Ni", "4i", 0, 0, 0.2484], ["Ni", "4j", 0.5, 0, 0.4006], ["Ge", "4i", 0, 0, 0.4461], ["Ge", "4j", 0.5, 0, 0.3004]], "relaxed_in": "r²SCAN", "starting_structure": "a calculated one from the Materials Project"}, "values": {"resistivity_300K_microohm_cm": 55, "resistivity_by_axis_300K_microohm_cm": {"a": 48, "b": 50, "c": 71}, "resistivity_rise_300K_percent_per_K": 0.35, "resistivity_77K_microohm_cm": 10, "resistivity_of_8nm_wire_along_best_of_three_axes_300K_microohm_cm": 61, "current_weighted_mean_free_path_300K_nm": 3.3, "drude_lifetime_300K_fs": 7.3, "electronic_thermal_conductivity_by_wiedemann_franz_300K_W_per_m_K": 13, "plasma_energy_eV": 3.5, "plasma_energy_by_axis_eV": {"a": 3.8, "b": 3.8, "c": 2.9}, "root_mean_square_fermi_speed_1e6_m_per_s": 0.36, "states_of_both_spins_at_fermi_level_per_eV_per_atom": 0.67, "electron_phonon_coupling_lambda": 0.55, "transport_electron_phonon_coupling": 0.58, "phonon_energy_below_which_half_of_the_transport_coupling_lies_meV": 12, "phonon_energy_below_which_half_of_the_resistivity_at_77K_lies_meV": 11}, "ground_state": {"method": "r²SCAN", "program": "our DFT code", "energy_above_hull_meV_per_atom": 0, "magnetic_order_without_4f_moments": "none"}, "notes_on_the_results": {"notes": ["In μΩ cm, the resistivity is 1207 times the transport coupling, λ_tr, over the square of the plasma energy in eV, times 0.97 for how fully 300 K excites the phonons, and times 1.00 for the rest: the current favours the states that scatter least, and the bands change within kT of the Fermi level. The rise with temperature and the value at 77 K are by Ziman's formula, which at 77 K lay 10 to 80% above the full Boltzmann equation in our tests.", "The wire is a square one along a, the best of three directions at right angles, whose walls scatter every electron diffusely. Wires in other directions may differ: in our two tests on cubic metals, they gave up to 7% more in NiAl, and about twice as much in ReO₃.", "The mean free path isn't scaled to the converged plasma energy, and its convergence with the mesh for the Fermi surface wasn't checked. With an eighth of the points on the mesh for the Fermi surface, the resistivity comes out within 1%, and the wire's differs by 1%. The full mesh's density of states is within 3% of the converged one. The phonons' own mesh wasn't refined. The phonons were calculated directly at none of the wavevectors that would double the primitive cell, so an instability there could be missed.", "The remaining notes are on the crystal's structure and ground state.", "Learned potentials relaxed some other structures of this formula and put them higher, and DFT didn't calculate them, so one may still be lower."]}, "run_times": {"this_property": ["Our DFT code, r²SCAN single point (11 atoms, 49 k-points): 9 s on 4 vCPUs (AMD EPYC).", "Our DFT code, r²SCAN single point (11 atoms, 480 k-points): 11 s on 16 vCPUs (AMD EPYC).", "Our DFT code, r²SCAN relaxation (11 atoms, 200 k-points, 2 steps): 11 s on 16 vCPUs (AMD EPYC).", "Our DFT code, r²SCAN DFPT electron–phonon coupling with its ground state, Boltzmann resistivity and Eliashberg equations (11 atoms, 243 k-points, 9-point q-mesh, 4,608-point fine k- and q-mesh): 96 min on 60 vCPUs (Intel Xeon).", "Together these used 96 vCPU-hours."]}}